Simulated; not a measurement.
{"formula": "CaYAg6", "space_group": "Pm-3", "property": "optical response and colour of a metal", "method": {"name": "r²SCAN", "program": "dft", "known_error": "In our tests on 21 metals, its reflectance near 633 nm missed the measured one by 4 percentage points in the median, but by 19 to 28 in copper, TiN and AuAl₂, and in an earlier test by 38 in VN."}, "notes": ["The spectrum is that of independent particles, without local fields or spin–orbit coupling. The free electrons' damping isn't calculated, but taken as 0.1 eV. The transitions between bands are smeared by 0.1 eV, and their lifetimes, which would smooth peaks and dips, are left out.", "A reflectance is a flat surface's at normal incidence, and the colour is that of its mirror reflection in daylight. They and ε are means over polarisations. The film is free-standing and has that mean ε, and the sunlight is AM1.5G. The sphere is far smaller than the wavelength, and a value for a range is a mean over photon energy.", "r²SCAN puts the filled d bands of Ag too high, so any transitions from them begin too low, in a true metal by some tenths of an eV.", "The lowest plasmon is taken as the first energy at which ε₁ rises through zero with an ε₂ under 2, or under 5 if that zero is sharp. The strongest peak of energy loss can lie far higher."], "values": {"unscreened_plasma_energy_of_free_electrons_eV": 4.02, "lowest_plasmon_eV": 0.96, "interband_onset_eV": null, "width_of_clear_window_above_plasmon_eV": 0.0, "reflectance_percent": {"450 nm": 53, "550 nm": 65, "633 nm": 63, "650 nm": 62}, "permittivity_at_633_nm": {"ε1": -5.0, "ε2": 29}, "interband_ε2": {"0.5 eV": 29, "0.75 eV": 4.9, "1 eV": 2.4, "1.25 eV": 14, "1.5 eV": 30, "2 eV": 28, "3 eV": 9.6, "5 eV": 3.4}, "plasmonic_quality_−ε1/ε2_at_633_nm": 0.17, "colour_CIELAB": {"L*": 84, "a*": -4, "b*": 9, "C*": 10}, "sunlight_absorbed_by_an_opaque_piece_percent": 43, "daylight_through_a_10_nm_film_percent": 22, "absorption_of_a_small_sphere_in_water_um2_per_um3": {"400 to 700 nm": 19, "700 to 1350 nm": 4.8}, "mean_interband_ε2_from_800_to_2500_nm": 13}, "structure": {"cell": {"a": 5.451}, "sites": [["Ca", "1a", 0, 0, 0], ["Y", "1b", 0.5, 0.5, 0.5], ["Ag", "6f", 0.2503, 0, 0.5]], "relaxed_in": "r²SCAN", "starting_structure": "a calculated one from the Alexandria database"}, "ground_state": {"method": "r²SCAN", "program": "dft", "energy_above_hull_meV_per_atom": 68, "magnetic_order": "none"}, "notes_on_the_results": {"notes": ["With the transitions between bands, the lowest plasmon lies at 0.96 eV, where the mean ε₁ rises through zero and ε₂, with the free electrons' part, is 4.0. With such a loss a zero counts only if its width is under a fifth of its energy, and this one's width is 0.09 eV, which depends on the assumed damping.", "Up to 8 eV, the mean ε₂ of the transitions between bands has local peaks of 34 at 1.7 eV and 4.7 at 6.9 eV. It is already over 1 at 0.3 eV, the lowest energy that is looked at, so no onset is given. It is over 1 at the plasmon, so no clear window, in which it would stay under 1, opens there.", "Between 0.5 and 5 eV, a small sphere of it in water absorbs with its most prominent peak at 4.56 eV, where its cross-section for each volume is 108 μm² per μm³ and ε is −2.0 + 3.9i. The sphere's plasmon needs ε₁ near −3.5 and a small ε₂."]}, "run_times": {"this_property": ["r²SCAN single point with independent-particle optics (8 atoms, 432 k-points, 127 bands, k·p interpolation between the k-points): 88 s on 4 vCPUs (Intel Xeon)."]}}